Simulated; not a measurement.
{"formula": "CaPtIn2", "space_group": "Cmcm", "property": "phonon spectrum", "method": {"name": "harmonic phonons by finite displacements in r²SCAN", "program": "The DFT code for the forces and phonopy 4.13 for the interpolation, with our own scripts for the force constants and sums", "known_error": "In our tests on crystals that r²SCAN makes metals without moments, the entropy at 298 K was typically 2% from the measured one and at worst 13% too low (13 crystals), the highest optical frequency at Γ, without any longitudinal shift, typically 4% and at worst 14% (14), and the zone's boundary wasn't tested."}, "notes": ["The force constants are from frozen waves at 12 distinct wavevectors, on a superlattice that is at least 15 Å across.", "The electrons are smeared by 0.15 eV, which weakens any anomaly that comes from the Fermi surface.", "The sums over the modes are given whether or not the crystal survives to each temperature, and leave out anharmonicity, thermal expansion and the electrons' part.", "The k-points can move a metal's low modes far: in our tests a denser mesh raised one by half in one metal, and made a large imaginary one real in another.", "An instability that the Fermi surface causes between the calculated wavevectors could be missed, as could a weak one to a uniform strain.", "The Debye temperature is that of a Debye spectrum with the same mean frequency, and can lie far from the usual one, which rests on the sound waves.", "The dispersion's lines are in the reciprocal axes of the conventional cell, and run from Γ up to the wave that doubles the primitive cell. A point with * is interpolated, which is least sure for the lowest branches, and can make a real mode imaginary.", "Wavevectors q are in the reciprocal axes of the conventional cell. After ≡ comes the shortest equivalent one.", "The values leave out spin–orbit coupling."], "structure": {"cell": {"a": 4.425, "b": 10.468, "c": 7.831}, "sites": [["Ca", "4c", 0, 0.0669, 0.25], ["Pt", "4c", 0, 0.783, 0.25], ["In", "8f", 0, 0.3554, 0.0521]], "relaxed_in": "r²SCAN", "starting_structure": "a calculated one from the Materials Project"}, "values": {"has_imaginary_modes": false, "highest_frequency_cm-1": 204, "optical_frequencies_at_gamma_cm-1": [68, 74, 76, 88, 100, 104, 104, 117, 120, 123, 124, 133, 140, 145, 148, 156, 158, 160, 162, 185, 195], "frequencies_at_zone_boundary_cm-1": {"q = (0, 0, 1/2)": [41, 41, 50, 50, 72, 72, 94, 94, 104, 104, 117, 117, 123, 123, 135, 135, 140, 140, 156, 156, 169, 169, 191, 191], "q = (1, 0, 0) ≡ (0, 1, 0)": [47, 49, 59, 67, 77, 78, 80, 91, 101, 104, 113, 114, 121, 127, 129, 131, 137, 148, 149, 153, 163, 171, 189, 204], "q = (1/2, 1/2, 0)": [50, 63, 65, 69, 77, 84, 86, 95, 96, 100, 106, 108, 117, 121, 132, 133, 138, 145, 157, 168, 176, 179, 192, 196], "q = (1, 0, 1/2) ≡ (0, 1, 1/2)": [58, 58, 59, 59, 74, 74, 94, 94, 100, 100, 111, 111, 122, 122, 130, 130, 134, 134, 161, 161, 167, 167, 199, 199], "q = (1/2, 1/2, 1/2)": [63, 63, 68, 68, 79, 79, 90, 90, 99, 99, 103, 103, 113, 113, 133, 133, 158, 158, 159, 159, 173, 173, 193, 193]}, "dispersion_cm-1": {"(ζ, 0, 0)": {"ζ = 0": [0, 0, 0, 68, 74, 76, 88, 100, 104, 104, 117, 120, 123, 124, 133, 140, 145, 148, 156, 158, 160, 162, 185, 195], "ζ = 1/4*": [34, 46, 64, 73, 74, 74, 77, 97, 98, 104, 110, 112, 118, 119, 138, 139, 143, 151, 151, 163, 164, 176, 190, 192], "ζ = 1/2*": [53, 61, 62, 69, 81, 83, 86, 91, 98, 103, 106, 108, 115, 125, 132, 133, 137, 145, 155, 170, 170, 184, 193, 195], "ζ = 3/4*": [53, 63, 64, 69, 75, 76, 86, 92, 100, 102, 102, 108, 115, 124, 126, 135, 143, 147, 156, 167, 167, 173, 192, 201], "ζ = 1": [47, 49, 59, 67, 77, 78, 80, 91, 101, 104, 113, 114, 121, 127, 129, 131, 137, 148, 149, 153, 163, 171, 189, 204]}, "(0, ζ, 0)": {"ζ = 0": [0, 0, 0, 68, 74, 76, 88, 100, 104, 104, 117, 120, 123, 124, 133, 140, 145, 148, 156, 158, 160, 162, 185, 195], "ζ = 1/4*": [14, 16, 27, 68, 74, 75, 86, 99, 104, 104, 116, 121, 123, 123, 134, 140, 143, 149, 155, 155, 161, 164, 187, 195], "ζ = 1/2*": [29, 31, 52, 66, 73, 75, 80, 99, 100, 103, 116, 120, 123, 124, 133, 137, 139, 150, 151, 154, 162, 168, 189, 197], "ζ = 3/4*": [42, 42, 62, 70, 70, 77, 78, 95, 100, 102, 115, 116, 122, 126, 132, 132, 138, 149, 149, 153, 163, 170, 189, 202], "ζ = 1": [47, 49, 59, 67, 77, 78, 80, 91, 101, 104, 113, 114, 121, 127, 129, 131, 137, 148, 149, 153, 163, 171, 189, 204]}, "(0, 0, ζ)": {"ζ = 0": [0, 0, 0, 68, 74, 76, 88, 100, 104, 104, 117, 120, 123, 124, 133, 140, 145, 148, 156, 158, 160, 162, 185, 195], "ζ = 1/8*": [11, 14, 19, 67, 69, 81, 88, 100, 103, 106, 116, 118, 122, 129, 134, 136, 144, 146, 157, 159, 161, 161, 186, 195], "ζ = 1/4*": [21, 28, 36, 63, 64, 85, 87, 100, 101, 109, 112, 115, 126, 128, 134, 137, 138, 144, 157, 160, 164, 165, 187, 194], "ζ = 3/8*": [32, 40, 46, 58, 62, 82, 90, 97, 102, 108, 115, 115, 122, 129, 132, 138, 139, 140, 156, 158, 167, 168, 190, 193], "ζ = 1/2": [41, 41, 50, 50, 72, 72, 94, 94, 104, 104, 117, 117, 123, 123, 135, 135, 140, 140, 156, 156, 169, 169, 191, 191]}}, "density_of_states": {"bin_width_cm-1": 20, "percent_of_modes": [0, 2, 7, 14, 14, 17, 15, 10, 12, 8, 0]}, "mean_frequency_cm-1": 118, "mean_frequency_by_element_cm-1": {"Ca": 155, "Pt": 91, "In": 112}, "debye_temperature_of_the_mean_frequency_K": 226, "widest_gap_cm-1": 0, "zero_point_energy_meV_per_atom": 21.9, "vibrational_free_energy_meV_per_atom": {"50 K": 21, "100 K": 15, "200 K": -11, "298 K": -49, "600 K": -208, "1000 K": -479}, "vibrational_entropy_J_per_K_mol_atoms": {"50 K": 6.0, "100 K": 16.8, "200 K": 31.9, "298 K": 41.4, "600 K": 58.6, "1000 K": 71.2}, "isochoric_heat_capacity_J_per_K_mol_atoms": {"50 K": 11.2, "100 K": 19.5, "200 K": 23.3, "298 K": 24.2, "600 K": 24.8, "1000 K": 24.9}, "isochoric_specific_heat_at_298_K_J_per_g_K": 0.208, "mean_on_site_force_constant_N_per_m": {"Ca": 60, "Pt": 110, "In": 94}, "rms_displacement_along_one_axis_at_298_K_Å": {"Ca": 0.106, "Pt": 0.088, "In": 0.092}, "rms_displacement_along_one_axis_at_0_K_Å": {"Ca": 0.055, "Pt": 0.033, "In": 0.039}, "rms_displacement_by_axis_at_298_K_Å": {"Ca": {"a": 0.106, "b": 0.094, "c": 0.118}, "Pt": {"a": 0.085, "b": 0.091, "c": 0.088}, "In": {"a": 0.091, "b": 0.098, "c": 0.085}}}, "ground_state": {"method": "r²SCAN", "program": "dft", "energy_above_hull_meV_per_atom": 0, "magnetic_order": "none"}, "notes_on_the_results": {"notes": ["The zone's boundary is listed only where a wave doubles the cell. The softest mode there has 47% of its kinetic energy on In and 47% on Pt, and moves the atoms mostly along b.", "The spectrum has no gap wider than 6 cm⁻¹."]}, "run_times": {"this_property": ["r²SCAN single point (8 atoms, 576 k-points): 29 s on 4 vCPUs (AMD EPYC).", "r²SCAN single point, 64 runs: from 25 s (8 atoms, 576 k-points) to 4.6 min (48 atoms, 96 k-points) on 16 vCPUs (AMD EPYC), summing to 1.9 h.", "phonopy, phonon spectrum and thermal properties from given force constants (8 atoms): 2 s on 4 vCPUs (AMD EPYC).", "phonopy, phonon density of states from given force constants (8 atoms): 1 s on 4 vCPUs (AMD EPYC).", "phonopy, phonon dispersion from given force constants (8 atoms): 2 s on 4 vCPUs (AMD EPYC).", "Together these used 31 vCPU-hours."]}}